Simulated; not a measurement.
{"formula": "Sr2InTaO6", "space_group": "I4/m", "property": "band gap under pressure", "method": {"name": "r²SCAN, from cells of slightly less and more volume with the shape and atoms relaxed, at 0 K", "program": "dft", "known_error": "In our tests of r²SCAN on nine mostly stiff crystals without moments, the gap's dE/d ln V was on average 1.0 eV from the measured one and its dE/dP 7 meV per GPa, though a soft crystal's error per GPa can be many times that."}, "notes": ["The slopes leave out spin–orbit coupling, which can change them.", "The remaining notes are on the crystal's structure and ground state.", "A real form can lie above another if it is made at high pressure or temperature. DFT can also misrank two forms, as r²SCAN puts rutile above anatase, and hcp Co above bcc.", "In a wide-gap oxide of Ti, V, Nb, Ta, Mo or W, the gap in r²SCAN is typically 0 to 15% below the measured edge of absorption, by our tests."], "caution": "Some of these results are doubtful; see the notes after them.", "values": {"gap_slope_with_pressure_meV_per_GPa": 49.1, "gap_slope_with_log_volume_eV": -7.78, "least_direct_gap_slope_with_log_volume_eV": -7.77, "hydrostatic_bulk_modulus_GPa": 159}, "structure": {"cell": {"a": 5.707, "c": 8.248}, "sites": [["Sr", "4d", 0, 0.5, 0.25], ["In", "2a", 0, 0, 0], ["Ta", "2b", 0, 0, 0.5], ["O", "4e", 0, 0, 0.2596], ["O", "8h", 0.2063, 0.3144, 0]], "relaxed_in": "r²SCAN", "starting_structure": "a calculated one from the Materials Project"}, "ground_state": {"method": "r²SCAN", "program": "dft", "energy_above_hull_meV_per_atom": 7, "band_gap_eV": 4.85, "band_gap_with_spin_orbit_eV": 4.81, "magnetic_order": "none"}, "notes_on_the_results": {"notes": ["With 2% less and more volume (steps of 0.02 in ln V), and the shape and atoms relaxed, the pressure changes by +3.31 and −3.03 GPa, which is a bulk modulus of 159 GPa. Each 1% of volume changes a by 0.38% and c by 0.24%.", "The r²SCAN gap changes by +152 meV when squeezed and by −159 meV when stretched, so dE/d ln V is −7.78 eV and dE/dP is 49.1 meV per GPa.", "The gap stays direct, so the least direct gap has nearly the same slope.", "Its elastic constants didn't settle whether the structure is mechanically stable, and these results are for it with its symmetry kept.", "The remaining notes are on the crystal's structure and ground state.", "The crystal lies 7 meV per atom above another structure of this formula, a measured one (COD 1544359) in space group P2_1/c."]}, "run_times": {"this_property": ["r²SCAN relaxation in a fixed cell, 5 runs (10 atoms, 300 k-points): from 6 s (2 steps) to 12 s (4 steps) on 16 vCPUs (AMD EPYC), summing to 41 s.", "r²SCAN single point with band energies, 3 runs (10 atoms, 4×4×4 k-mesh, bands at 45 k-points): 8 to 9 s each on 4 vCPUs (AMD EPYC), summing to 25 s.", "Together these used 13 vCPU-minutes."]}}